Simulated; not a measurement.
{"formula": "HfTaNb3", "space_group": "Cmcm", "property": "Bader charges", "method": {"name": "r²SCAN, with Bader's analysis of the density", "program": "our DFT code", "known_error": "In our tests on over 100 crystals, our DFT code's and VASP's mean charges of an element differed by 0.01 e in the median, and by about 0.3 e at most, in perchlorates, where our DFT code's match a calculation with all the electrons."}, "notes": ["Sites are numbered by element in the order of the structure's list, and are given only where an element's atoms differ by 0.05 e or more.", "A Bader charge is not an oxidation state: in a salt it's usually smaller, and in an alloy it also counts how the atoms share the space.", "Our own script averages the atoms' charges, and gives any maximum of the density on a bond between two like atoms of a non-metal or metalloid to those atoms.", "Electrons between the atoms, as in an electride, count as an atom's unless the density has a maximum there.", "The values leave out spin–orbit coupling."], "structure": {"cell": {"a": 4.698, "b": 16.889, "c": 4.736}, "sites": [["Hf", "4c", 0, 0.0539, 0.25], ["Ta", "4c", 0, 0.2484, 0.25], ["Nb", "4c", 0, 0.4445, 0.25], ["Nb", "4c", 0, 0.655, 0.25], ["Nb", "4c", 0, 0.8467, 0.25]], "relaxed_in": "r²SCAN", "starting_structure": "a calculated one from the Alexandria database"}, "values": {"mean_charges_e": {"Hf": 0.62, "Ta": -0.13, "Nb": -0.16}, "charges_of_unlike_sites_e": {"Nb1": -0.29, "Nb2": -0.1, "Nb3": -0.1}, "mean_basin_volumes_Å3": {"Hf": 17.4, "Ta": 19.1, "Nb": 19.2}}, "ground_state": {"method": "r²SCAN", "program": "our DFT code", "energy_above_hull_meV_per_atom": 63, "magnetic_order": "none"}, "run_times": {"this_property": ["Our DFT code, r²SCAN single point with Bader charges (10 atoms, 540 k-points): 1.8 min on 4 vCPUs (Intel Xeon)."]}}